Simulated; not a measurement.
{"formula": "BaNb2O3(PO4)2", "space_group": "R-3c", "property": "band gap under pressure", "method": {"name": "r²SCAN, from cells of slightly less and more volume with the shape and atoms relaxed, at 0 K", "program": "dft", "known_error": "In our tests of r²SCAN on nine mostly stiff crystals without moments, the gap's dE/d ln V was on average 1.0 eV from the measured one and its dE/dP 7 meV per GPa, though a soft crystal's error per GPa can be many times that."}, "notes": ["The remaining notes are on the crystal's structure and ground state.", "In a wide-gap oxide of Ti, V, Nb, Ta, Mo or W, the gap in r²SCAN is typically 0 to 15% below the measured edge of absorption, by our tests."], "values": {"gap_slope_with_pressure_meV_per_GPa": 69.2, "gap_slope_with_log_volume_eV": -3.2, "least_direct_gap_slope_with_log_volume_eV": -3.2, "hydrostatic_bulk_modulus_GPa": 46.3}, "structure": {"cell": {"a": 5.089, "c": 59.069}, "sites": [["Ba", "6b", 0, 0, 0], ["Nb", "12c", 0, 0, 0.0656], ["P", "12c", 0, 0, 0.2009], ["O", "12c", 0, 0, 0.1754], ["O", "18e", 0.3856, 0, 0.25], ["O", "36f", 0.0138, 0.4339, 0.3765]], "relaxed_in": "r²SCAN", "starting_structure": "a calculated one from the Materials Cloud three-dimensional crystals database, as copied in the data set Massive Atomic Diversity"}, "ground_state": {"method": "r²SCAN", "program": "dft", "energy_above_hull_meV_per_atom": 0, "band_gap_eV": 3.12, "magnetic_order": "none"}, "notes_on_the_results": {"notes": ["With 2% less and more volume (steps of 0.02 in ln V), and the shape and atoms relaxed, the pressure changes by +0.97 and −0.88 GPa, which is a bulk modulus of 46.3 GPa. Each 1% of volume changes a by 0.38% and c by 0.24%.", "The r²SCAN gap changes by +61 meV when squeezed and by −67 meV when stretched, so dE/d ln V is −3.20 eV and dE/dP is 69.2 meV per GPa.", "The gap stays direct, so the least direct gap has nearly the same slope."]}, "run_times": {"this_property": ["r²SCAN relaxation in a fixed cell, 5 runs (32 atoms, 121 k-points): from 13 s (2 steps) to 28 s (5 steps) on 16 vCPUs (AMD EPYC), summing to 98 s.", "r²SCAN single point with band energies, 3 runs (32 atoms, 25 k-points, bands at 16 k-points): 6 to 8 s each on 16 vCPUs (AMD EPYC), summing to 21 s.", "Together these used 32 vCPU-minutes."]}}